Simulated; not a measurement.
{"formula": "C7H9ClO3", "space_group": "P2_1", "property": "spin–orbit splittings at the band edges", "method": {"name": "r²SCAN with spin–orbit coupling", "program": "dft", "known_error": "In our tests on 11 semiconductors with no atom heavier than tellurium, r²SCAN's split-off energies were typically 5% under the measured ones (in Carrier and Wei, arXiv:cond-mat/0403409), while its gaps are usually too narrow, and its spin splittings have had only one test against measurement (Sakano et al., arXiv:1205.3005)."}, "notes": ["The bands, and so the gap, were made self-consistent with spin–orbit coupling, with no atom moved.", "Coordinates of k are in the reciprocal axes of the conventional cell.", "The remaining notes are on the crystal's structure and ground state.", "In a crystal of molecules, the gap in r²SCAN+rVV10 was typically 35 to 45% narrower than by G₀W₀ in our tests."], "structure": {"cell": {"a": 11.803, "b": 4.642, "c": 13.915, "beta": 93.35}, "sites": [["C", "2a", -0.0043, 0, 0.212], ["C", "2a", 0.0381, 0.8737, 0.3065], ["C", "2a", 0.0387, 0.8321, 0.1265], ["C", "2a", 0.1239, 0.6844, 0.3181], ["C", "2a", 0.1631, 0.7434, 0.1414], ["C", "2a", 0.1846, 0.5867, 0.2361], ["C", "2a", 0.2049, 0.5766, 0.0563], ["C", "2a", 0.2582, 0.0464, 0.6779], ["C", "2a", 0.3023, 0.072, 0.7774], ["C", "2a", 0.3175, 0.1496, 0.606], ["C", "2a", 0.4074, 0.2522, 0.7974], ["C", "2a", 0.4318, 0.2933, 0.6208], ["C", "2a", 0.4624, 0.2015, 0.8971], ["C", "2a", 0.4884, 0.1993, 0.7172], ["H", "2a", 0.0273, 0.2214, 0.2087], ["H", "2a", 0.0288, 0.9716, 0.0628], ["H", "2a", 0.1057, 0.1327, 0.8797], ["H", "2a", 0.1548, 0.6873, 0.8147], ["H", "2a", 0.1508, 0.599, 0.3882], ["H", "2a", 0.1552, 0.3805, 0.0436], ["H", "2a", 0.1765, 0.9435, 0.6642], ["H", "2a", 0.1975, 0.7081, 0.9914], ["H", "2a", 0.2115, 0.9455, 0.1507], ["H", "2a", 0.2936, 0.5153, 0.0697], ["H", "2a", 0.3793, 0.4776, 0.7906], ["H", "2a", 0.4018, 0.2374, 0.952], ["H", "2a", 0.418, 0.5272, 0.6242], ["H", "2a", 0.4015, 0.384, 0.2803], ["H", "2a", 0.4349, 0.8299, 0.2697], ["H", "2a", 0.4929, -0.0199, 0.904], ["H", "2a", 0.4955, 0.9025, 0.4954], ["H", "2a", 0.4659, 0.8476, 0.0896], ["O", "2a", 0.0275, 0.0789, 0.889], ["O", "2a", 0.1239, 0.4986, 0.795], ["O", "2a", 0.2547, 0.9527, 0.8433], ["O", "2a", 0.2538, 0.3883, 0.2456], ["O", "2a", 0.4836, 0.4026, 0.2862], ["O", "2a", 0.5037, 0.2298, 0.5462], ["Cl", "2a", 0.0286, 0.4972, 0.5948], ["Cl", "2a", 0.2639, 0.1295, 0.4887]], "relaxed_in": "r²SCAN+rVV10", "starting_structure": "a measured one from the Crystallography Open Database"}, "values": {"r²SCAN_gap_without_the_coupling_eV": 3.19, "r²SCAN_gap_with_the_coupling_eV": 3.19, "valence_top_at": "near k = (0, 0.25, 0)", "conduction_bottom_at": "zone-boundary point k = (0.5, 0.5, −0.5)", "valence_spin_splitting_meV": 0, "conduction_spin_splitting_meV": 0}, "ground_state": {"method": "r²SCAN+rVV10", "program": "dft", "energy_above_hull_meV_per_atom": 236, "magnetic_order": "none"}, "notes_on_the_results": {"notes": ["Without the coupling, neither edge is a threefold level that lies clear of the other bands, so no split-off energy is given.", "Spins at the valence edge: the band's two branches lie within 1 meV of each other. The edge is a valley away from the k-points at which time reversal makes them meet, so it has no linear coefficient.", "Spins at the conduction edge: the band's two branches lie within 1 meV of each other. At the zone-boundary point k = (0.5, 0.5, −0.5) the level is fourfold, or nearly, so no one linear coefficient describes it.", "The remaining notes are on the crystal's structure and ground state.", "Its volume ends 9% smaller than in the measured structure from which it began. The calculation leaves out thermal and zero-point expansion."]}, "run_times": {"this_property": ["r²SCAN single point, 2 runs (80 atoms): 18 s (12 k-points) and 46 s (56 k-points) on 16 vCPUs (Intel Xeon).", "r²SCAN single point with band energies, 2 runs (80 atoms, 12 k-points): 34 s (bands at 66 k-points) and 92 s (bands at 63 k-points) on 16 vCPUs.", "r²SCAN+SOC single point with band energies (80 atoms, 12 k-points, with a search for the band edges over many further k-points): 6.0 min on 16 vCPUs (Intel Xeon).", "Together these used 2.5 vCPU-hours."]}}